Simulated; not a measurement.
{"formula": "TaI2Cl2", "space_group": "Immm", "property": "point defect", "of": {"defect": "F on Cl's site"}, "method": {"name": "r²SCAN+rVV10 supercell at one k-point, searched from several starting structures in PBEsol, corrected for its size, and set against HSE06's band edges", "program": "VASP 6.6.1, with our DFT code for the band edges and the permittivity, and pydefect 0.10.1 for the correction"}, "notes": ["Charges from +2 to −2 were calculated, in a supercell of 50 atoms whose images lie 11.1 Å apart. There, at one mean-value k-point, away from Γ, VASP relaxed 14 defect structures with PBEsol, and then, with r²SCAN+rVV10, the best at each charge that the defect held. A relaxation stops, often at its first step in the second functional, once it is predicted to gain under 4 meV more in the first or 8 meV in the second, and that gain is counted. One that runs out of steps may have up to 50 meV left. The size correction (after Kumagai and Oba) uses a static permittivity of 5.5 to 11.0 by axis.", "An electron that might trap itself beside it wasn't sought. Only the nearest neighbours are listed, so longer bonds may be left out.", "The remaining notes are on the crystal's structure and ground state.", "The gap of a halide in r²SCAN+rVV10 is typically 25 to 35% too narrow, by our tests."], "structure": {"cell": {"a": 7.503, "b": 8.182, "c": 9.816}, "sites": [["Ta", "4e", 0.208, 0, 0], ["I", "4i", 0, 0, 0.231], ["I", "4j", 0.5, 0, 0.1936], ["Cl", "8n", 0.23, 0.2826, 0]], "relaxed_in": "r²SCAN+rVV10", "starting_structure": "a calculated one from the Materials Project"}, "values": {"host_band_gap_eV": 2.0, "stable_charges": [0], "transition_levels": [], "formation_energy_with_fermi_level_at_valence_band_top_eV": {"0": 0.09}, "formation_energy_with_fermi_level_in_mid_gap_eV": 0.09, "growth_for_these_energies": {"chemical_potentials_from_elements_at_0_K_eV": {"F": -4.01, "Cl": -1.89}, "in_equilibrium_with": ["solid TaI₅ from the Materials Project", "solid TaF₅ from the Materials Project", "solid Ta₃ICl₆ (structure by analogy)"]}}, "ground_state": {"method": "r²SCAN+rVV10", "program": "our DFT code", "energy_above_hull_meV_per_atom": 0, "magnetic_order": "none"}, "notes_on_the_results": {"notes": ["Aligned by the mean electrostatic potential, HSE06's valence-band top lies 0.38 eV below r²SCAN+rVV10's, and its conduction-band bottom 0.27 eV above r²SCAN+rVV10's, whose gap is 1.35 eV with the supercell's settings. These values leave out spin–orbit coupling, which narrows the ground state's gap by 0.06 eV. Unless it is said below, a deep level stays put while those edges move, so its depth changes by that edge's shift.", "The defect is neutral at every Fermi level, with no level in the gap.", "At a charge of 0, it has 1 Ta at 1.89 Å, where Cl had 1 Ta at 2.32 Å, and lies 0.4 Å off the site.", "By these energies the crystal can't form from Cl₂ and I₂ at 1000 K and 1 bar (−1.20 eV for Cl and −1.06 eV for I), so the growth that needs the least of those gases is taken, whether or not it is the best."], "on_the_method": {"known_error": "This sort of defect wasn't checked systematically, but donors' levels deeper than 0.1 eV were 0.4 eV from measured ones on average, and anion vacancies' 0.6 eV; formation energies were 0.5 eV off for Schottky and Frenkel pairs, nearly all in halides, and a like calculation of neutral oxygen vacancies was 0.8 eV off."}}, "run_times": {"this_property": ["Our DFT code, r²SCAN single point, 2 runs (10 atoms): 8 s (3×3×3 k-mesh) and 13 s (5×5×5 k-mesh) on 4 vCPUs (AMD EPYC).", "Our DFT code, r²SCAN single point with band energies, 2 runs (10 atoms, 3×3×3 k-mesh): 11 s (bands at 24 k-points) and 18 s (bands at 55 k-points) on 4 vCPUs (AMD EPYC).", "Our DFT code, HSE06 single point with band energies (10 atoms, 4×4×4 k-mesh, bands at 2 k-points): 2.2 min on 16 vCPUs (Intel Xeon).", "Our DFT code, r²SCAN single point with band energies (10 atoms, 4×4×4 k-mesh, bands at 4 k-points): 17 s on 4 vCPUs (Intel Xeon).", "Our DFT code, r²SCAN DFPT Γ-point phonons, permittivity and Born charges with their ground state (10 atoms, 96 k-points, further k-points of its own for the field's response): 70 s on 16 vCPUs (Intel Xeon).", "pydefect, finite-size charge corrections, 11 runs: 2 to 3 s each on 4 vCPUs (AMD EPYC), summing to 29 s.", "Its runs, timed or not, include those on the perfect crystal, and any on an element, but not those behind its hull of competing phases."]}}